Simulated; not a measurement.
{"formula": "TiOCl", "space_group": "Pmmn", "property": "relaxed structure and ground state", "method": {"name": "r²SCAN0", "program": "dft", "in_general": "The crystal is relaxed with density functional theory in a plane-wave PAW code, using r²SCAN0, a hybrid of r²SCAN with a quarter of exact exchange, with spin. DFT starts from a learned potential's guess (PET-MAD or PET-OMat) where that lies near the starting structure, and from the starting structure too where the guess goes far. A few collinear magnetic orders are tried wherever a moment survives, and the relaxation keeps the starting symmetry unless such an order lowers it. All this is at 0 K, for perfectly ordered crystals, without zero-point energy, spin–orbit coupling, a Hubbard U or long-range dispersion forces. Here r²SCAN relaxes each crystal first and searches its magnetic orders. r²SCAN0 then relaxes it again on a coarser k-mesh, and its energy is corrected to the usual mesh by the change that r²SCAN shows between the two. In HSE06, where we tested it, that leaves an error of about 2 meV per atom in an insulator, and up to 20 in a metal. Where both functionals give a crystal no moments and a gap of over 0.15 eV, and r²SCAN shows that the coarser mesh displaces its structure, that is corrected in the same way."}, "structure": {"origin_choice": 2, "cell": {"a": 3.407, "b": 3.76, "c": 8.285}, "sites": [["Ti", "2a", 0.25, 0.25, 0.1143], ["O", "2b", 0.25, 0.75, 0.0515], ["Cl", "2b", 0.25, 0.75, 0.6801]], "relaxed_in": "r²SCAN0", "starting_structure": "a measured one from the Crystallography Open Database", "before_relaxation": {"space_group": "Pmmn", "origin_choice": 2, "cell": {"a": 3.361, "b": 3.786, "c": 8.045}, "sites": [["Ti", "2a", 0.25, 0.25, 0.1193], ["O", "2b", 0.25, 0.75, 0.0554], ["Cl", "2b", 0.25, 0.75, 0.668]]}}, "values": {"volume_Å3_per_atom": 17.69, "density_g_per_cm3": 3.11, "formation_energy_eV_per_atom": -2.853, "band_gap_eV": 3.56, "least_direct_gap_eV": 3.64, "magnetic_order": "antiferromagnetic", "net_spin_moment_μB_per_formula_unit": 0.0, "largest_atomic_spin_moment_μB": 0.69}, "measured": ["Measured at an unlisted temperature: a = 3.361 Å, b = 3.786 Å and c = 8.045 Å (Zhurnal Neorganicheskoi Khimii 35, 1945, 1990; COD 1534961). The relaxed volume is 3.7% larger. In the measured cell, the relaxed fractional coordinates put every atom within 0.10 Å of its measured place."], "notes_on_the_results": {"notes": ["Relaxed TiOCl: space group Pmmn, 6 atoms in the primitive cell, 17.69 Å³ per atom, 3.11 g/cm³", "Neighbours: Ti has 4 O (2 at 1.95 and 2 at 2.19 Å, the nearest two 149° apart) and 2 Cl at 2.41 Å [TiO₄Cl₂ octahedron, uneven bonds, angles 80 to 102°]. O has 4 Ti (2 at 1.95 and 2 at 2.19 Å, the nearest two 149° apart). Cl has 2 Ti at 2.41 Å (90° apart). The shortest Ti–Ti distance is 3.17 Å.", "The strongest bonds, judged by their lengths, form layers, and the shortest contact between those is Cl–Cl at 3.92 Å.", "DFT ends in this structure both from the starting structure and from a learned potential's guess. Those two relaxations were in r²SCAN, from whose result r²SCAN0 went on.", "Formation energy: −2.853 eV per atom, from ω-Ti (space group P6/mmm, ferrimagnetic in the lowest state that our search found in r²SCAN0, unlike the real metal; r²SCAN0 puts this form 99 meV per atom lower than hcp Ti), O₂ molecules and Cl₂ molecules.", "Magnetism: antiferromagnetic, with no net moment. Spins are opposed in half of the Ti–Ti pairs at 3.17 Å and in all at 3.41 Å. The spins form alternating (102) layers, 2.6 Å apart. The pairs that O bridges at over 140° are Ti–O–Ti at 3.76 Å (149°), all parallel. The moments within atomic spheres, whose radii are about 0.4 of each atom's shortest bond and so grow with it, are Ti ±0.69 μB. r²SCAN searched the magnetic orders from 14 collinear starts, and its best with opposed spins was then relaxed in r²SCAN0, as were parallel spins. In r²SCAN0 it lies 8.1 meV per Ti below them. In r²SCAN itself, the best order with opposed spins lies 23 meV per Ti below parallel spins. The parallel state has little or no gap there.", "r²SCAN had relaxed the crystal to 17.64 Å³ per atom.", "Band gap (r²SCAN0): 3.56 eV, indirect. The least direct gap is 3.64 eV. That is in the zone of the magnetic cell, which is twice as large as the crystal's primitive cell and folds its bands. On this structure r²SCAN's gap is 0.28 eV, and its least direct gap is 0.34 eV."]}, "run_times": {"this_calculation": ["r²SCAN single point, 40 runs: from 4 s (6 atoms, 168 k-points, light settings) to 30 s (6 atoms, 792 k-points, spin-polarised) on 4 vCPUs, summing to 7.9 min.", "r²SCAN single point, 3 runs (spin-polarised): from 6 s (12 atoms, 168 k-points) to 23 s (24 atoms, 54 k-points, light settings) on 16 vCPUs, summing to 51 s.", "r²SCAN relaxation, 13 runs (spin-polarised): from 6 s (6 atoms, 336 k-points, 6 steps) to 1.9 min (12 atoms, 440 k-points, 14 steps) on 16 vCPUs, summing to 5.7 min.", "r²SCAN relaxation (6 atoms, 144 k-points, spin-polarised, 5 steps): 22 s on 4 vCPUs (Intel Xeon).", "r²SCAN0 single point, 3 runs (spin-polarised): from 12 s (12 atoms, 36 k-points) to 26 s (12 atoms, 54 k-points) on 16 vCPUs (AMD EPYC), summing to 52 s.", "PBEsol+U single point, 4 runs (spin-polarised): from 6 s (6 atoms, 24 k-points) to 8 s (12 atoms, 18 k-points) on 4 vCPUs (Intel Xeon), summing to 29 s.", "PBEsol+U search for the lowest filling of the orbitals, 2 runs (spin-polarised, light settings): 19 s (6 atoms, 24 k-points) and 51 s (12 atoms, 18 k-points) on 4 vCPUs (Intel Xeon).", "r²SCAN0 single point, 2 runs (spin-polarised): 36 s (6 atoms, 108 k-points) and 96 s (12 atoms, 54 k-points) on 16 vCPUs (AMD EPYC).", "r²SCAN0 relaxation, 2 runs (spin-polarised): 2.5 min (6 atoms, 108 k-points, 5 steps) and 3.1 min (12 atoms, 54 k-points, 8 steps) on 16 vCPUs.", "r²SCAN single point with band energies, 2 runs (12 atoms, 168 k-points, spin-polarised): 9 s (bands at 10 k-points) and 15 s (bands at 155 k-points) on 16 vCPUs (Intel Xeon).", "r²SCAN0 single point with band energies (12 atoms, 36 k-points, bands at 1 k-point, spin-polarised): 21 s on 16 vCPUs (AMD EPYC).", "Together these used 4.9 vCPU-hours."]}}